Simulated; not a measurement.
{"formula": "ZrCoZn2", "space_group": "Cmcm", "property": "magnetic ground state among collinear orders", "method": {"name": "r²SCAN", "program": "dft", "known_error": "On metals of V to Ni other than oxides and halides in our tests, it told rightly whether a magnet has a net moment or is an antiferromagnet in 82 of 96, made strong magnets' net moments 14% too large on average, and gave moments to 13 of 22 that have no magnetic order. Its competing phases and elements may have used any of our builds. Put on one zero, their energies agreed within 0.13 meV per atom in nine of ten, but about one magnetic run in fifty ended in another state."}, "notes": ["The moments are spins alone, and a site's is that within a sphere whose radius is about 0.4 of its atom's shortest bond.", "r²SCAN puts the magnetic metals Cr, Fe and Co too low in energy beside many of their compounds, so one that has been made can seem unstable, most of all where that element is among its competing phases.", "Plain r²SCAN's moments in the antiferromagnetic metals that we tested were about right where the measured ones are large, but 1 to 2 μB too high where those are about 2 μB or less. Plain r²SCAN also gives moments, small or large, to many metals that have no magnetic order."], "caution": "Some of these results are doubtful; see the notes after them.", "values": {"magnetic_order": "antiferromagnetic", "kind_of_order_is_decided_in_this_method": true, "net_moment_μB_per_formula_unit": 0.0, "site_moments_μB": {"Co": [1.03, -1.03]}, "list_of_orders": [{"order": "the ground state's order (spins opposed in none of the Co–Co pairs at 3.96 Å, all at 4.00 Å, all at 4.85 Å and none at 5.16 Å)", "energy_meV_per_magnetic_atom": -7.6}, {"order": "parallel spins (0.7 μB on Co)", "energy_meV_per_magnetic_atom": 0}, {"order": "spins opposed in all of the Co–Co pairs at 3.96 Å, half at 4.00 Å, half at 4.85 Å and none at 5.16 Å (0.8 μB on Co)", "energy_meV_per_magnetic_atom": 3.0}, {"order": "spins opposed in all of the Co–Co pairs at 3.96 Å, half at 4.00 Å, half at 4.85 Å and half at 5.16 Å (0.7 μB on Co)", "energy_meV_per_magnetic_atom": 3.2}]}, "structure": {"cell": {"a": 3.985, "b": 8.839, "c": 6.865}, "sites": [["Zr", "4c", 0, 0.0713, 0.25], ["Co", "4c", 0, 0.7769, 0.25], ["Zn", "8f", 0, 0.3616, 0.057]], "relaxed_in": "r²SCAN", "starting_structure": "a calculated one from the Alexandria database"}, "ground_state": {"method": "r²SCAN", "program": "dft", "energy_above_hull_meV_per_atom": 107}, "notes_on_the_results": {"notes": ["By their coarse meshes of k-points, the list's energies can be several meV off.", "Spins are opposed in 2/3 of the Co–Co pairs at 3.99 Å and in all at 4.85 Å. The spins form alternating (011) layers, 2.7 Å apart.", "This is the lowest state found from 12 collinear starts. The list's distances and energies, per Co, are from rougher runs with fewer k-points, on the structure relaxed from parallel spins. With the two compared states relaxed and with the full k-points, this state lies 11.2 meV per Co below parallel spins. The list leaves out further states, from +5.4 up."]}}